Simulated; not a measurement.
{"formula": "Tm2ZnS4", "space_group": "Pnma", "property": "an insulator's quasiparticle gap, as photoemission measures it", "method": {"name": "G₀W₀, starting from the crystal as relaxed in r²SCAN", "program": "dft", "settings": {"start": "r²SCAN"}, "as_run": ["G₀W₀ from r²SCAN, by the DFT code, on the structure that r²SCAN relaxed in the DFT code, with the screening's full dependence on frequency and without spin–orbit coupling or phonons."], "by_quantity": ["band gap, least direct gap: G₀W₀ from r²SCAN"], "in_general": "One step of many-body perturbation theory corrects a starting functional's band edges for screened exchange and correlation. Excitons, phonons and spin–orbit coupling, which usually lower absorption edges, are left out. Started from r²SCAN it averaged 0.1 eV above 24 simple solids' measured gaps, and started from HSE06 0.3, scattering by 0.2. From r²SCAN, shallow filled d levels left gaps too narrow, by 1.4 eV in CuCl and 0.5 in ZnO, probably partly because our basis is incomplete. The DFT code calculates the quasiparticle levels. Our own scripts extrapolate them in plane waves and k-points, interpolate the corrections onto the crystal's denser bands, and for heavy atoms may estimate spin–orbit coupling from its effect in r²SCAN.", "caveats": ["Our PAW files hold the 4f electrons of Tm in the core, as those of a trivalent ion, so its 4f moments and levels are left out unless a method treats that shell by name."]}, "notes": ["G₀W₀ from r²SCAN, by the DFT code, on the structure that r²SCAN relaxed in the DFT code, with the screening's full dependence on frequency and without spin–orbit coupling or phonons.", "The 4f electrons of Tm are held in the core, so this is the gap between the other bands, and any 4f level inside it is missed. There is no harder PAW file with that core, so every run has the usual one for Tm."], "values": {"band_gap_by_G₀W₀_from_r²SCAN_in_eV": 4.06, "least_direct_gap_by_G₀W₀_from_r²SCAN_in_eV": 4.06, "excess_of_the_least_direct_gap_over_the_band_gap_by_G₀W₀_from_r²SCAN_in_eV": 0}, "structure": {"cell": {"a": 13.311, "b": 7.748, "c": 6.253}, "sites": [["Tm", "4a", 0, 0, 0], ["Tm", "4c", 0.2345, 0.25, 0.4962], ["Zn", "4c", 0.4084, 0.25, 0.912], ["S", "4c", 0.0707, 0.25, 0.7442], ["S", "4c", 0.4099, 0.25, 0.2761], ["S", "8d", 0.1681, 0.5121, 0.2436]], "relaxed_in": "r²SCAN", "starting_structure": "a measured one from the Crystallography Open Database"}, "notes_on_the_results": {"notes": ["Band gap by G₀W₀: 4.06 eV, direct, at Γ.", "In r²SCAN, G₀W₀'s two edge states lie 2.78 eV apart. With bare exact exchange in place of r²SCAN's exchange and correlation they would lie 9.8 eV apart, so screening takes back 5.8 eV. The quasiparticles' weights Z are 0.78 at the top and 0.81 at the bottom.", "Convergence: 8 k-points, with the screening and the empty bands cut off at 100 eV, give an unconverged 3.83 eV. Extrapolating the mesh, from 4 and 8 points, changes that by +0.03 eV. Extrapolating the basis, by runs with harder PAW files and cutoffs of up to 260 eV on a coarser mesh, and by a remainder that is fitted to higher cutoffs in small cells, changes it by +0.19 eV. The numerical error is about ±0.06 eV, mostly from the basis."], "on_the_method": {"caveats": ["The numerical error is about ±0.06 eV, mostly from the basis."], "uncertainty_of_the_calculation": {"band gap": "0.06 eV"}}}, "run_times": {"this_calculation": ["G₀W₀@r²SCAN quasiparticle energies with their ground state, 3 runs (28 atoms): from 71 s (4 k-points, 1,580 bands, 100 eV screening cutoff) to 4.1 min (8 k-points, 1,580 bands, 100 eV screening cutoff) on 16 vCPUs, summing to 6.7 min.", "G₀W₀@r²SCAN quasiparticle energies with their ground state, 2 runs (28 atoms, 2 k-points): 76 s (1,580 bands, 100 eV screening cutoff) and 2.0 min (1,708 bands, 105 eV screening cutoff) on 4 vCPUs (Intel Xeon).", "G₀W₀@r²SCAN quasiparticle energies with their ground state (28 atoms, 2 k-points, 6,271 bands, 260 eV screening cutoff): 6.4 min on 60 vCPUs (AMD EPYC).", "r²SCAN single point with band energies (28 atoms, 18 k-points, bands at 2 k-points): 20 s on 4 vCPUs (Intel Xeon).", "Together these used 8.4 vCPU-hours."]}}